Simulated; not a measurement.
{"formula": "Ti6AlSb", "space_group": "Amm2", "property": "relaxed structure and formation energy", "method": {"name": "r²SCAN", "program": "dft", "known_error": "On alloys and other crystals with few anions or none in our tests, it missed measured formation enthalpies by 0.05 eV per atom and volumes by 1.5% on average. Its competing phases and elements may have used any of our builds. Put on one zero, their energies agreed within 0.13 meV per atom in nine of ten, but about one magnetic run in fifty ended in another state."}, "notes": ["A learned potential took the relaxation's first steps, and DFT finished it. No distortion of lower symmetry was looked for, except any that an order of spins or orbitals brings, so the crystal may be unstable against one.", "The values with spin–orbit coupling rest on a further run, with no atom moved and the spins started along c. All the others leave it out.", "The hull is built from a list of measured and predicted phases of these elements, in the same method. Most of those were relaxed by a learned potential and then loosely by DFT, which in a few left the potential's cell as it was.", "In our tests the cohesive energies of 22 transition metals missed by 0.4 eV per atom on average, and a compound carries its elements' errors in proportion.", "The states at the Fermi level are averaged over about 0.1 eV.", "A label such as Ti1 counts that element's sites, in the structure's order.", "The formation energy is relative to ω-Ti (lower in r²SCAN than its usual form), fcc Al and rhombohedral Sb.", "Our list of phases has no other structure of this formula, so none was compared.", "r²SCAN can give a metal moments that are too large, or that the real one lacks, and can choose the wrong order."], "structure": {"cell": {"a": 4.663, "b": 6.086, "c": 9.743}, "sites": [["Ti", "2a", 0, 0, 0], ["Ti", "2b", 0.5, 0, 0.2835], ["Ti", "4d", 0, 0.2586, 0.2339], ["Ti", "4e", 0.5, 0.2334, 0.5468], ["Al", "2a", 0, 0, 0.4729], ["Sb", "2b", 0.5, 0, 0.808]], "relaxed_in": "r²SCAN", "before_relaxation": {"source": "a calculated one from the Alexandria database", "space_group": "Amm2", "cell": {"a": 4.696, "b": 5.902, "c": 9.95}, "sites": [["Ti", "2a", 0, 0, 0], ["Ti", "2b", 0.5, 0, 0.3176], ["Ti", "4d", 0, 0.25, 0.2456], ["Ti", "4e", 0.5, 0.2455, 0.5693], ["Al", "2a", 0, 0, 0.4913], ["Sb", "2b", 0.5, 0, 0.8236]]}}, "values": {"formation_energy_eV_per_atom": -0.355, "energy_above_hull_meV_per_atom": 15, "cohesive_energy_eV_per_atom": 4.63, "band_gap_eV": 0.0, "states_at_fermi_level_per_eV_per_atom": 0.49, "unenhanced_sommerfeld_coefficient_mJ_per_K2_per_mol_of_atoms": 1.17, "density_g_per_cm3": 5.24, "volume_Å3_per_atom": 17.28, "magnetic_order": "antiferromagnetic", "kind_of_order_is_decided_in_this_method": true, "net_moment_μB_per_formula_unit": 0.0, "formation_energy_with_spin_orbit_eV_per_atom": -0.354, "band_gap_with_spin_orbit_eV": 0.0, "states_at_fermi_level_with_spin_orbit_per_eV_per_atom": 0.5, "dimensions_of_bonding": 3, "is_polar": true, "nearest_neighbours_Å": {"Ti–Ti": 2.77, "Ti–Al": 2.81, "Ti–Sb": 2.84}, "neighbours": {"Ti1": "8 Ti (2 at 2.77, 4 at 2.88 and 2 at 2.98 Å), 2 Sb at 2.99 Å and 2 Al at 3.05 Å [anticuboctahedron]", "Ti2": "8 Ti (2 at 2.82, 4 at 2.85 and 2 at 2.93 Å), 2 Al at 2.97 Å and 2 Sb at 3.05 Å [anticuboctahedron]", "Ti3": "8 Ti at 2.77 to 3.15 Å, 2 Al at 2.81 and 2.94 Å and 2 Sb at 2.85 Å [anticuboctahedron]", "Ti4": "8 Ti at 2.82 to 3.25 Å, 2 Al at 2.82 Å and 2 Sb at 2.84 and 2.91 Å [anticuboctahedron]", "Al": "12 Ti at 2.81 to 3.05 Å [anticuboctahedron]", "Sb": "12 Ti at 2.84 to 3.05 Å [anticuboctahedron]"}, "lowest_mixture_of_other_formulas": [{"formula": "Ti3Al", "space_group": "P6_3/mmc", "share_of_atoms": 0.5, "formation_energy_eV_per_atom": -0.296, "structure_is_from": "the Materials Project"}, {"formula": "Ti3Sb", "space_group": "Pm-3n", "share_of_atoms": 0.5, "formation_energy_eV_per_atom": -0.444, "structure_is_from": "the Materials Project"}], "energy_above_that_mixture_meV_per_atom": 15}, "run_times": {"relaxation_and_ground_state": ["The learned potential PET-MAD, first guess at the structure, which DFT may not use (8 atoms): 8 s on 4 vCPUs (Intel Xeon).", "r²SCAN single point, 3 runs (8 atoms, spin-polarised): from 1.7 min (72 k-points) to 5.2 min (336 k-points, light settings) on 4 vCPUs, summing to 10 min.", "r²SCAN relaxation, 5 runs: from 14 s (8 atoms, 256 k-points, 7 steps) to 48 s (8 atoms, 256 k-points, spin-polarised, 9 steps) on 16 vCPUs (AMD EPYC), summing to 2.4 min.", "r²SCAN single point, 18 runs (8 atoms, light settings): from 14 s (336 k-points) to 75 s (336 k-points, spin-polarised) on 4 vCPUs, summing to 12 min.", "r²SCAN single point, 33 runs (spin-polarised): from 13 s (16 atoms, 168 k-points, light settings) to 34 s (8 atoms, 336 k-points, light settings) on 16 vCPUs (AMD EPYC), summing to 11 min.", "r²SCAN single point with band energies (16 atoms, 336 k-points, bands at 165 k-points, spin-polarised): 80 s on 16 vCPUs (AMD EPYC).", "r²SCAN single point with density of states (16 atoms, 105 k-points, 840-point k-mesh for the density of states, spin-polarised): 29 s on 16 vCPUs (AMD EPYC).", "r²SCAN+SOC single point with density of states (16 atoms, 105 k-points, 840-point k-mesh for the density of states): 99 s on 16 vCPUs (AMD EPYC).", "Together these used 6.0 vCPU-hours."]}}